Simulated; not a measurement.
{"formula": "BaAu2Te2", "space_group": "I4_1/amd", "property": "Seebeck coefficient against doping and temperature", "of": {"carriers": "electrons"}, "method": {"name": "Boltzmann equation at a constant relaxation time, on r²SCAN's bands with spin–orbit coupling and without rVV10", "program": "The DFT code and BoltzTraP2 26.3.1", "known_error": "In our only tests with gaps over 1 eV in r²SCAN, on three oxides and TiCoSb, whose gaps reach 2.2 eV, it fell short of all 14 measured coefficients, typically by a third."}, "notes": ["BoltzTraP2 interpolated the bands from 114 k-points that symmetry leaves distinct, and misses further points near the edges by about 1 meV.", "Each mass is that of one parabolic band with as many electrons and the same conductivity or Seebeck coefficient.", "The values without an axis are for grains of all orientations side by side.", "While one sign of carrier conducts, the coefficient depends on how the relaxation time changes with energy, and not on its length. The second set of values has scattering in proportion to the density of states, which in doped crystals missed measurements by more, nearly always falling short, and sometimes had the wrong sign.", "The highest power factor is sought among the dopings of 10¹⁷ to 10²¹ per cm³ that give the coefficient the carriers' own sign, and leave the Fermi level within 0.5 eV of the gap.", "Doping only moves the Fermi level in the static crystal's bands, which is crude at 10²¹ per cm³. Phonon drag and polarons are left out, and whether the crystal can be so doped or so heated isn't calculated.", "The remaining notes are on the crystal's structure and ground state.", "The gap in r²SCAN+rVV10 is typically 20 to 30% too narrow, by our tests."], "caution": "Some of these results are doubtful; see the notes after them.", "values": {"net_doping_per_cm3": [1e+18, 1e+19, 1e+20, 1e+21], "seebeck_coefficient_microvolt_per_K": {"300 K": [-436, -242, -84, null], "600 K": [-524, -327, -146, null], "900 K": [-575, -379, -191, -59]}, "seebeck_coefficient_with_scattering_by_density_of_states_microvolt_per_K": {"300 K": [-390, -200, -56, null], "600 K": [-477, -281, -107, null], "900 K": [-527, -330, -146, -18]}, "seebeck_coefficient_by_axis_microvolt_per_K": {"a": {"300 K": [-438, -244, -86, null], "600 K": [-527, -330, -149, null], "900 K": [-578, -383, -194, -67]}, "c": {"300 K": [-434, -240, -82, null], "600 K": [-521, -324, -144, null], "900 K": [-572, -376, -188, -51]}}, "conductivity_over_relaxation_time_1e18_per_ohm_m_s": {"300 K": [0.084, 0.84, 8.1, null], "600 K": [0.082, 0.82, 7.9, null], "900 K": [0.079, 0.79, 7.7, 63]}, "conductivity_over_relaxation_time_by_axis_1e18_per_ohm_m_s": {"a": {"300 K": [0.061, 0.61, 6.0, null], "600 K": [0.06, 0.6, 5.9, null], "900 K": [0.059, 0.59, 5.8, 51]}, "c": {"300 K": [0.13, 1.3, 12, null], "600 K": [0.12, 1.2, 12, null], "900 K": [0.12, 1.2, 11, 88]}}, "undoped_seebeck_coefficient_microvolt_per_K": {"600 K": -364, "900 K": -283}, "undoped_seebeck_coefficient_with_scattering_by_density_of_states_microvolt_per_K": {"600 K": -685, "900 K": -526}, "undoped_seebeck_coefficient_by_axis_microvolt_per_K": {"a": {"600 K": -99, "900 K": -82}, "c": {"600 K": -739, "900 K": -580}}, "undoped_conductivity_over_relaxation_time_1e18_per_ohm_m_s": {"600 K": 4.6e-05, "900 K": 0.0045}, "undoped_conductivity_over_relaxation_time_by_axis_1e18_per_ohm_m_s": {"a": {"600 K": 4e-05, "900 K": 0.004}, "c": {"600 K": 5.7e-05, "900 K": 0.0055}}, "undoped_carriers_of_each_sign_per_cm3": {"600 K": 380000000000000.0, "900 K": 3.9e+16}, "fermi_level_above_the_conduction_band_bottom_eV": {"300 K": [-0.07, 0.0, 0.12, null], "600 K": [-0.19, -0.06, 0.1, null], "900 K": [-0.33, -0.15, 0.06, 0.5]}, "conductivity_mass_in_electron_masses": {"300 K": [0.33, 0.33, 0.35, null], "600 K": [0.34, 0.35, 0.36, null], "900 K": [0.36, 0.36, 0.37, 0.45]}, "seebeck_mass_in_electron_masses": {"300 K": [0.64, 0.64, 0.63, null], "600 K": [0.63, 0.63, 0.63, null], "900 K": [0.64, 0.64, 0.64, 0.67]}, "highest_power_factor_over_relaxation_time_1e10_W_per_m_K2_s": {"300 K": 6.3, "600 K": 17, "900 K": 30}, "doping_at_that_power_factor_per_cm3": {"300 K": 4e+19, "600 K": 1e+20, "900 K": 2e+20}, "seebeck_coefficient_at_that_power_factor_microvolt_per_K": {"300 K": -133, "600 K": -138, "900 K": -139}, "gap_of_these_bands_eV": 1.23}, "structure": {"origin_choice": 2, "cell": {"a": 6.929, "c": 14.36}, "sites": [["Ba", "4a", 0, 0.75, 0.125], ["Au", "8d", 0, 0, 0.5], ["Te", "8e", 0, 0.25, 0.1164]], "relaxed_in": "r²SCAN+rVV10", "starting_structure": "a guess, made by putting other elements into another crystal's structure, and relaxing or resizing it with learned potentials"}, "ground_state": {"method": "r²SCAN+rVV10", "program": "dft", "energy_above_hull_meV_per_atom": 101, "magnetic_order": "none"}, "notes_on_the_results": {"notes": ["The bands have a gap of 1.23 eV, against a gap of 1.30 eV without spin–orbit coupling.", "Within 0.3 eV of their bottom, the conduction bands have minima at the zone-boundary point k = (0, 0, 1) (one valley, shared by 2 bands). Here k is in the reciprocal axes of the conventional cell. Valleys with a barrier of under 15 meV between them count as one.", "The undoped values hang on the gap, and the coefficient above all on the assumption that electrons and holes have the same relaxation time. At 600 and 900 K they hold only for a perfect crystal, since a real one's defects can outnumber so few carriers. At 600 K the coefficient can be tens of μV/K off, since the sums count no state over 18 kT from the Fermi level. At 300 K the gap is too wide for the sums to give them.", "A null Seebeck coefficient at one doping is where the Fermi level would lie over 0.5 eV beyond the gap, which wasn't calculated.", "The remaining notes are on the crystal's structure and ground state.", "Another structure of this formula, one built by analogy with a form of BaAg₂Te₂, in space group Pnma, lies 49 meV per atom below the crystal."]}, "run_times": {"this_property": ["r²SCAN single point, 2 runs (10 atoms): 9 s (32 k-points) and 13 s (147 k-points) on 4 vCPUs (AMD EPYC).", "r²SCAN single point with band energies, 2 runs (10 atoms, 32 k-points): 13 s (bands at 14 k-points) and 22 s (bands at 41 k-points) on 4 vCPUs (AMD EPYC).", "r²SCAN+SOC single point with band energies, 3 runs (10 atoms, 32 k-points): from 11 s (bands at 20 k-points) to 44 s (bands at 77 k-points) on 16 vCPUs, summing to 81 s.", "BoltzTraP2, band interpolation and Boltzmann transport (10 atoms, 9 bands, 114 irreducible k-points): 3 s on 4 vCPUs (Intel Xeon).", "BoltzTraP2, band interpolation and search for valleys (10 atoms, 9 bands, 114 irreducible k-points): 2 s on 4 vCPUs (Intel Xeon).", "Together these used 26 vCPU-minutes."]}}